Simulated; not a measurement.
{"formula": "C18H30CdN4O6S2", "space_group": "P-1", "property": "Bader charges", "method": {"name": "r²SCAN+rVV10, with Bader's analysis of the density", "program": "our DFT code", "known_error": "In our tests on over 100 crystals, our DFT code's and VASP's mean charges of an element differed by 0.01 e in the median, and by about 0.3 e at most, in perchlorates, where our DFT code's match a calculation with all the electrons."}, "notes": ["Sites are numbered by element in the order of the structure's list, and are given only where an element's atoms differ by 0.05 e or more.", "A Bader charge is not an oxidation state: in a salt it's usually smaller, and in an alloy it also counts how the atoms share the space.", "Our own script averages the atoms' charges, and gives any maximum of the density on a bond between two like atoms of a non-metal or metalloid to those atoms.", "The remaining notes are on the crystal's structure and ground state.", "The gap in r²SCAN+rVV10 is typically 20 to 30% too narrow, by our tests."], "structure": {"cell": {"a": 8.255, "b": 8.385, "c": 8.432, "alpha": 88.03, "beta": 67.4, "gamma": 91.34}, "sites": [["N", "2i", 0.1271, 0.8856, 0.7283], ["N", "2i", 0.2277, 0.188, 0.8467], ["H", "2i", 0.0316, 0.6474, 0.7632], ["H", "2i", 0.0555, 0.9066, 0.6551], ["H", "2i", 0.0727, 0.3811, 0.8456], ["H", "2i", 0.1743, 0.3909, 0.9963], ["H", "2i", 0.1411, 0.5106, 0.4102], ["H", "2i", 0.1727, 0.1919, 0.6262], ["H", "2i", 0.2471, 0.6771, 0.6061], ["H", "2i", 0.2088, 0.6863, 0.8287], ["H", "2i", 0.2382, 0.2321, 0.3515], ["H", "2i", 0.301, 0.4319, 0.7747], ["H", "2i", 0.3324, 0.1629, 0.8781], ["H", "2i", 0.3518, 0.9493, 0.5058], ["H", "2i", 0.3863, 0.9296, 0.7009], ["H", "2i", 0.3998, 0.2158, 0.5846], ["H", "2i", 0.4825, 0.1742, 0.0874], ["Cd", "1a", 0, 0, 0], ["C", "2i", 0.1556, 0.714, 0.7314], ["C", "2i", 0.1923, 0.3577, 0.8672], ["C", "2i", 0.2486, 0.4855, 0.2917], ["C", "2i", 0.2771, 0.1508, 0.6653], ["C", "2i", 0.2971, 0.9736, 0.6426], ["C", "2i", 0.305, 0.3285, 0.2586], ["C", "2i", 0.3289, 0.6084, 0.173], ["C", "2i", 0.4422, 0.296, 0.1095], ["C", "2i", 0.4711, 0.5802, 0.0154], ["O", "2i", 0.1042, 0.7937, 0.3854], ["O", "2i", 0.1987, 0.8518, 0.0764], ["O", "2i", 0.4006, 0.9031, 0.218], ["S", "2i", 0.2513, 0.8056, 0.2195]], "relaxed_in": "r²SCAN+rVV10", "starting_structure": "a measured one from the Crystallography Open Database"}, "values": {"mean_charges_e": {"N": -1.11, "H": 0.1, "Cd": 1.29, "C": 0.11, "O": -1.41, "S": 3.41}, "charges_of_unlike_sites_e": {"H1": 0.02, "H2": 0.41, "H3": 0.03, "H4": 0.03, "H5": 0.08, "H6": 0.06, "H7": 0.02, "H8": 0.04, "H9": 0.07, "H10": 0.01, "H11": 0.43, "H12": 0.06, "H13": 0.04, "H14": 0.01, "H15": 0.12, "C1": 0.32, "C2": 0.33, "C3": -0.03, "C4": 0.32, "C5": 0.31, "C6": -0.04, "C7": -0.2, "C8": -0.04, "C9": -0.01}, "mean_basin_volumes_Å3": {"N": 11.2, "H": 5.9, "Cd": 15.6, "C": 9.6, "O": 17.3, "S": 5.1}}, "ground_state": {"method": "r²SCAN+rVV10", "program": "our DFT code", "energy_above_hull_meV_per_atom": 168, "magnetic_order": "none"}, "notes_on_the_results": {"notes": ["The basins leave out 2% of the cell, where the density is under 0.001 electrons per bohr³.", "The remaining notes are on the crystal's structure and ground state.", "Its volume ends 5% smaller than in the measured structure from which it began. The calculation leaves out thermal and zero-point expansion."]}, "run_times": {"this_property": ["Our DFT code, r²SCAN+rVV10 single point with Bader charges (61 atoms, 80 k-points): 55 s on 16 vCPUs (AMD EPYC)."]}}